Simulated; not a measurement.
{"formula": "La4FeSb2S10", "space_group": "Pbcm", "property": "the paramagnet's gap, local moments and mass enhancement, from its d electrons' repulsion", "method": {"name": "DFT+DMFT, starting from the crystal as relaxed in r²SCAN", "program": "w2dynamics 1.1.5; Quantum ESPRESSO 7.5; TRIQS 4.0.2", "settings": {"double_counting": "following", "bands": "pbesol", "kelvin": 600, "anion_u": true}, "run_in": "PBEsol+DMFT at 600 K", "by_quantity": ["band gap: PBEsol+DMFT at 600 K, paramagnetic"], "in_general": "Dynamical mean-field theory solves open d shells' density–density repulsion by quantum Monte Carlo, without magnetic order, spin–orbit coupling or correlations between atoms. It starts from DFT, with a fixed U lowering anions' p levels. U is from linear response (±0.5 eV), and J 70% of the atom's. Gaps are mostly within 1 eV of measurement (Fe₂O₃'s is nearly doubled), γ within about threefold. Some Mott insulators stay metallic. This calculation starts from PBEsol's bands. In our tests, whose pseudopotentials kept their model core charges, its gaps on r²SCAN's and PBEsol's bands differed by up to about 0.8 eV, either way. On r²SCAN's bands with those pseudopotentials, over a third of the high-spin oxides of Mn, Fe and Co didn't settle, and so got no values. On PBEsol's, the fluoride MnF₂'s gap is 2 to 4 eV too narrow. Quantum ESPRESSO gives the bands and U. TRIQS gives the orbitals and lattice sums, and w2dynamics the Monte Carlo, which TRIQS repeats. Our own scripts run the loop, fit the self-energy, and derive gaps, masses and γ.", "caveats": ["A broad band may give none, though it holds many states. The gap is found from a self-energy that is continued from imaginary frequencies, so gaps that differ by under about 0.4 eV may differ only by noise.", "Hund's coupling, the double counting and the use of a U on anions were chosen here to suit measured gaps, masses and heat capacities, perhaps including this crystal's."]}, "structure": {"cell": {"a": 15.109, "b": 7.679, "c": 13.352}, "sites": [["La", "4c", 0.1245, 0.25, 0], ["La", "4c", 0.6256, 0.25, 0], ["La", "4d", 0.1907, 0.618, 0.25], ["La", "4d", 0.4376, 0.3773, 0.25], ["Fe", "4c", 0.3767, 0.25, 0], ["Sb", "4d", 0.0366, 0.9566, 0.25], ["Sb", "4d", 0.2841, 0.0455, 0.25], ["S", "4d", 0.1265, 0.2354, 0.25], ["S", "4d", 0.3739, 0.7598, 0.25], ["S", "8e", 0.0441, 0.5744, 0.1049], ["S", "8e", 0.2088, 0.588, 0.605], ["S", "8e", 0.2914, 0.0768, 0.6012], ["S", "8e", 0.4639, 0.0884, 0.1045]], "relaxed_in": "r²SCAN", "starting_structure": "a measured one from the Crystallography Open Database"}, "values": {"paramagnet's_state_by_DMFT_(insulator_semimetal_bad_metal_damped_metal_or_Fermi_liquid)": "insulator", "paramagnet's_gap_by_DMFT_in_eV": 0.7, "magnetic_ions'_share_of_the_states_at_the_poorer_edge_of_the_gap_by_DMFT_taken_as_0_if_there_is_no_gap_or_a_wide_band_sets_it_in_%": 19, "mass_enhancement_by_DMFT": null, "electronic_heat_capacity_coefficient_γ_by_DMFT_per_formula_unit_in_mJ/(mol_K²)": null, "paramagnet's_largest_lasting_local_moment_along_one_axis_by_DMFT_in_μB": 3.7, "largest_instantaneous_local_moment_along_one_axis_by_DMFT_in_μB": 3.74}, "notes_on_the_results": {"notes": ["The paramagnet is an insulator, with a gap of 0.7 eV, where the bands have none. In their nearest 0.5 eV, the main bodies of states are 70% Fe d on the filled side and 19% Fe d on the empty one.", "Fe's d shell holds 6.13 electrons with its share of the bonds (6.79 in the bands), and that number fluctuates by ±0.55. Electrons in each orbital, lowest level first (x lies along a, and z at right angles to a and b): e (dz²) 1.35; e (dx²−y²) 1.06; t₂ (dxy) 1.27; t₂ (dyz) 1.23; t₂ (dxz) 1.21.", "Fe's moment is 3.74 μB at any instant, as a root mean square along one axis, and 3.69 μB of that lasts rather than being screened. Its d states peak at about −1.8 and +1.2 eV from the middle of the gap. Peaks that lie over 1 eV away are rough, and may merge. A broad band may give none, though it holds many states. The gap is found from a self-energy that is continued from imaginary frequencies, so gaps that differ by under about 0.4 eV may differ only by noise."]}, "run_times": {"this_calculation": ["Quantum ESPRESSO, DFPT@PBEsol linear-response Hubbard U with its ground state (68 atoms, 1 perturbed atom, coarse k- and q-meshes): 82 min on 16 vCPUs (AMD EPYC)."]}}